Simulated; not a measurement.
{"formula": "AgP3S6", "space_group": "P2/c", "property": "orbital make-up of the electronic states", "method": {"name": "r²SCAN+rVV10, with Löwdin's projections of the states", "program": "our DFT code", "known_error": "In our tests on 61 crystals, our DFT code and VASP agreed within 0.05 eV on a centre and 1 point on a share nine times in ten, but another choice of orbitals often changes a share by 10 to 60% of itself, and typically moves a centre by 0.1 eV, or by 0.3 for an early metal's d and 0.7 for a metal's p."}, "notes": ["Our DFT code projects the states on free atoms' orbitals, made orthogonal by Löwdin's method, and our own script averages over energy, so counts and shares are approximate.", "A shell's centre is the mean energy of the middle 80% of its filled states, over all its element's atoms, and its marks are the means around their 10% and 90% points. Its count includes its share of the bonds, so a formally empty shell has one too.", "Energies are from the valence-band top, and states are counted down to −12 eV, or −17 for P 3p and S 3p. A shell may have gaps between its marks, so its centre is a mean and needn't be a level. Weight in a distant band can pull a mark far out, and the centre too.", "The shares of the highest filled and the lowest empty state are means over any states that are degenerate with them. Those within 0.3 eV can differ, since a flatter band nearby can outweigh that state.", "The rest of the states lies in shells that aren't named, such as most elements' outer s, or in no orbital, as between the atoms. Most metals' empty p shells aren't projected on, so their neighbours' counts and shares take in part of that weight.", "The remaining notes are on the crystal's structure and ground state.", "r²SCAN+rVV10 puts Cu's and Ag's filled d levels too high, so such a compound's gap is typically 0.6 to 1.1 eV too narrow, and can close."], "structure": {"cell": {"a": 6.692, "b": 11.42, "c": 5.857, "beta": 104.94}, "sites": [["Ag", "2e", 0, 0.0472, 0.25], ["P", "2e", 0, 0.3805, 0.25], ["P", "4g", 0.1715, 0.2434, 0.7979], ["S", "4g", 0.2248, 0.2543, 0.4593], ["S", "4g", 0.2437, 0.3915, -0.0103], ["S", "4g", 0.2934, 0.0968, 0.9528]], "relaxed_in": "r²SCAN+rVV10", "starting_structure": "a calculated one from the Open Quantum Materials Database"}, "values": {"filled_shells": {"Ag 4d": {"electrons_per_atom": 9.9, "centre_eV": -2.93, "lower_mark_eV": -4.0, "upper_mark_eV": -1.2}, "P 3p": {"electrons_per_atom": 2.9, "centre_eV": null, "lower_mark_eV": null, "upper_mark_eV": -2.3}, "S 3p": {"electrons_per_atom": 4.4, "centre_eV": -3.11, "lower_mark_eV": -7.1, "upper_mark_eV": -0.6}}, "shares_within_0.3_eV_of_the_valence_band_top_percent": {"S 3p": 73, "Ag 4d": 13, "P 3p": 5, "the rest": 9}, "shares_within_0.3_eV_of_the_conduction_band_bottom_percent": {"P 3p": 41, "S 3p": 35, "the rest": 23}, "shares_of_the_highest_filled_state_percent": {"S 3p": 78, "Ag 4d": 15, "P 3p": 2, "the rest": 4}, "shares_of_the_lowest_empty_state_percent": {"P 3p": 37, "S 3p": 34, "the rest": 28}}, "ground_state": {"method": "r²SCAN+rVV10", "program": "our DFT code", "energy_above_hull_meV_per_atom": 44, "magnetic_order": "none"}, "notes_on_the_results": {"notes": ["Part of P 3p lies far down, among the s bands, which pull its lower mark down to −13.9 eV, and can pull its centre too, which comes out at −6.78 eV, so neither is given as a value."]}, "run_times": {"this_property": ["Our DFT code, r²SCAN+rVV10 single point with density of states (20 atoms, 60 k-points, 450-point k-mesh for the density of states): 35 s on 16 vCPUs (AMD EPYC)."]}}